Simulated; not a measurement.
{"formula": "SnGe3O8", "space_group": "Immm", "property": "dielectric response", "method": {"name": "r²SCAN perturbation theory, at 0 K", "program": "dft", "known_error": "In our tests against measurements, in r²SCAN, electronic permittivities of main-group and closed-shell compounds were typically 4% too high (65 crystals), and static ones under 20 were 4% off (85, mostly measured at room temperature)."}, "notes": ["The indices and the reflectance, at normal incidence, hold well below the gap and above the vibrations, and the polarisability is by Clausius and Mossotti's relation. A single permittivity is a mean over directions, and the single index and the reflectance follow from the mean electronic permittivity. The principal indices are listed lowest first, and the birefringence is their spread.", "Tensors have x along a and y in the plane of a and b, and a Born tensor is that of the atom at its site's listed position, with a row for each direction of the field. An element's sites are numbered in the structure's order.", "The listed frequencies are harmonic, at Γ and transverse, with each degenerate set given once. Stability away from Γ wasn't calculated.", "The values leave out spin–orbit coupling.", "The remaining notes are on the crystal's structure and ground state.", "The gap of an oxide of Zn, Cd, In or tetravalent Sn in r²SCAN is often half the real one."], "structure": {"cell": {"a": 5.914, "b": 6.322, "c": 6.424}, "sites": [["Sn", "2a", 0, 0, 0], ["Ge", "2b", 0, 0.5, 0.5], ["Ge", "4f", 0.2527, 0.5, 0], ["O", "4i", 0, 0, 0.3144], ["O", "4j", 0.5, 0, 0.3107], ["O", "8n", 0.2667, 0.1998, 0]], "relaxed_in": "r²SCAN", "starting_structure": "an ordered model of a disordered alloy, made by putting other elements into a structure from the Materials Project or the Crystallography Open Database and relaxing it with the learned potential PET-OMat"}, "values": {"static_permittivity": 14.6, "electronic_permittivity": 4.09, "ionic_permittivity": 10.5, "refractive_index": 2.02, "principal_refractive_indices": [1.991, 2.0, 2.077], "birefringence": 0.086, "reflectance_below_the_gap": 0.115, "electronic_polarisability_Å3_per_formula_unit": 14.6, "static_permittivity_tensor": [[10.8, 0, 0], [0, 13.4, 0], [0, 0, 19.6]], "electronic_permittivity_tensor": [[4.31, 0, 0], [0, 3.97, 0], [0, 0, 4.0]], "born_charges_e": [{"site": "Sn", "mean": 4.21, "tensor": [[4.42, 0, 0], [0, 3.69, 0], [0, 0, 4.52]]}, {"site": "Ge1", "mean": 4.32, "tensor": [[4.39, 0, 0], [0, 3.76, 0], [0, 0, 4.81]]}, {"site": "Ge2", "mean": 4.25, "tensor": [[4.54, 0, 0], [0, 4.69, 0], [0, 0, 3.51]]}, {"site": "O1", "mean": -2.12, "tensor": [[-2.31, 0, 0], [0, -1.38, 0], [0, 0, -2.65]]}, {"site": "O2", "mean": -2.13, "tensor": [[-2.25, 0, 0], [0, -1.34, 0], [0, 0, -2.81]]}, {"site": "O3", "mean": -2.13, "tensor": [[-2.19, 0.13, 0], [0.15, -2.85, 0], [0, 0, -1.35]]}], "infrared_active_frequencies_cm-1": [134, 183, 190, 247, 309, 329, 333, 351, 385, 469, 512, 531, 621, 622, 660, 692, 785], "permittivity_that_each_adds": [0.14, 1.79, 0.04, 2.81, 1.82, 0.27, 0.12, 0.42, 0.09, 1.82, 0.12, 0.13, 0.38, 0.07, 0.36, 0.13, 0.0], "other_optical_frequencies_cm-1": [148, 166, 268, 270, 290, 317, 397, 445, 459, 518, 578, 598, 605, 682, 763, 855], "highest_polar_longitudinal_frequency_cm-1": 815}, "ground_state": {"method": "r²SCAN", "program": "dft", "energy_above_hull_meV_per_atom": 42, "magnetic_order": "none"}, "notes_on_the_results": {"notes": ["Of the 10.5 that the ions add to the mean permittivity, 2.81 comes from the vibration at 247 cm⁻¹ (kinetic energy 61% O and 37% Sn), 1.82 from that at 469 cm⁻¹ (70% O and 30% Ge) and 1.82 from that at 309 cm⁻¹ (77% O and 17% Ge). The lowest vibration that adds 0.1 or more is at 134 cm⁻¹ (51% Sn, 30% Ge and 19% O), and adds 0.14. The polar vibrations' mean frequency, weighted by what each adds and taken over inverse squares, is 268 cm⁻¹.", "The lowest optical vibration's kinetic energy is 51% Sn, 30% Ge and 19% O, and the highest one's 100% O.", "The structure's symmetry forbids piezoelectricity."]}, "run_times": {"this_property": ["r²SCAN DFPT Γ-point phonons, permittivity and Born charges with their ground state (12 atoms, 5×5×5 k-mesh, 5×5×5 k-mesh for the density and further k-points of its own for the field's response): 95 s on 4 vCPUs (Intel Xeon 6975P-C)."]}}